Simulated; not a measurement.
{"formula": "RbK2TbV2O8", "space_group": "P-3m1", "property": "effective masses", "method": {"name": "r²SCAN without spin–orbit coupling or phonons, as the bare bands' conductivity masses, averaged over each edge's carriers at 300 K", "program": "Our DFT code and BoltzTraP2 26.3.1"}, "notes": ["A carrier's mass is the harmonic mean over directions.", "The distance to the next band is the least at one k-point, among the states within 0.1 eV of the edge.", "Real 4f levels, which are left out, can lie within the gap, and then take the place of a band edge.", "The remaining notes are on the crystal's structure and ground state.", "Tb is calculated as trivalent, with its 4f electrons held in the core, so their moment and levels are left out. Its PAW file is pslibrary's, regenerated with an added f projector that was set by agreement with VASP.", "The gap in r²SCAN is usually too narrow, but the 4f levels that are left out, above all Pr's and Tb's, can really lie inside a wide gap, and make the real one narrower still."], "caution": "Some of these results are doubtful; see the notes after them.", "values": {"electron_mass_mₑ": 1.7, "electron_masses_by_direction_mₑ": {"in the ab plane": 1.3, "along c": 3.5}, "electron_density_of_states_mass_mₑ": 2.6, "effective_density_of_conduction_states_at_300_K_per_cm3": 1.1e+20, "conduction_bottom_at": "Γ", "distance_to_the_next_conduction_band_eV": 0.0, "hole_mass_mₑ": 3.7, "hole_masses_by_direction_mₑ": {"in the ab plane": 3.6, "along c": 3.7}, "hole_density_of_states_mass_mₑ": 10, "effective_density_of_valence_states_at_300_K_per_cm3": 8.2e+20, "valence_top_at": "M", "distance_to_the_next_valence_band_eV": 0.0}, "structure": {"cell": {"a": 5.954, "c": 7.637}, "sites": [["Rb", "1a", 0, 0, 0], ["K", "2d", "1/3", "2/3", 0.3112], ["Tb", "1b", 0, 0, 0.5], ["V", "2d", "1/3", "2/3", 0.7561], ["O", "2d", "1/3", "2/3", 0.9719], ["O", "6i", 0.176, 0.824, 0.6759]], "relaxed_in": "r²SCAN", "starting_structure": "a measured one from the Crystallography Open Database"}, "ground_state": {"method": "r²SCAN", "program": "our DFT code", "energy_above_hull_meV_per_atom": 0, "magnetic_order_without_4f_moments": "none"}, "notes_on_the_results": {"notes": ["Two bands meet at the conduction bottom."], "on_the_method": {"known_error": "We have no test on bands as narrow as its holes', whose masses depend strongly on the functional, and whose real carriers often hop as small polarons."}}, "run_times": {"this_property": ["Our DFT code, r²SCAN single point with band energies, 2 runs (14 atoms, 48 k-points): 6 s (bands at 1 k-point) and 13 s (bands at 38 k-points) on 4 vCPUs (AMD EPYC).", "Our DFT code, r²SCAN single point with band energies, 4 runs (14 atoms, 48 k-points): from 7 s (bands at 233 k-points) to 12 s (bands at 320 k-points) on 16 vCPUs (AMD EPYC), summing to 39 s.", "BoltzTraP2, band interpolation and Boltzmann transport (14 atoms, 9 bands, 495 irreducible k-points): 7 s on 4 vCPUs (AMD EPYC).", "Together these used 12 vCPU-minutes."]}}